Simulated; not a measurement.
{"formula": "Sr3TiGe2O9", "space_group": "P-3m1", "property": "lattice thermal conductivity", "of": {"temperature_K": 300}, "method": {"name": "the phonons' Boltzmann equation with three-phonon, four-phonon and isotope scattering, and wave-like tunnelling between branches, on forces from r²SCAN", "program": "The DFT code, phono3py 4.13 and FourPhonon 1.3, with our own scripts for the force constants", "known_error": "In our test of r²SCAN near 300 K on 44 crystals that are bonded in three dimensions, it lay typically 13% above single crystals' measured values and 50% above polycrystals', and one in ten was off by a factor of 2."}, "notes": ["The crystal is taken as perfectly ordered, and any mixing of its elements on one kind of site, as in a solid solution, would usually lower the conductivity, and greatly if their masses differ widely.", "The conductivity is a mean over directions, for the perfect lattice as it is at 0 K, whether or not that survives to this temperature.", "The force constants were fitted to the forces in 84 randomly displaced supercells, with Born charges found by perturbation theory with r²SCAN.", "The strongest bonds set the cubic forces' share, which says little of a loosely held atom.", "The carriers' medians are weighted by the heat that each mode carries, and that of the free path needn't be the product of the other two. These medians follow whichever modes still carry the heat, so more scattering can raise them.", "Branches are counted from the lowest at each wavevector.", "The phonons' mesh has 567 wavevectors, and a listed mode's share of the heat is that of all its equivalent wavevectors together. The modes nearest Γ also stand for the longer waves that the mesh misses, so their shares, and those of the lowest frequencies, depend on the mesh.", "Tunnelling between branches is in the conductivity, and is left out of the shares of the heat and of the medians.", "An element's sites are numbered in the order in which the structure lists them.", "Wavevectors q are in the reciprocal axes of the conventional cell.", "The remaining notes are on the crystal's structure and ground state.", "In a wide-gap oxide of Ti, V, Nb, Ta, Mo or W, the gap in r²SCAN is typically 0 to 15% below the measured edge of absorption, by our tests."], "values": {"conductivity_W_per_m_K": 8.4, "conductivity_by_axis_W_per_m_K": {"a": 8.5, "b": 8.5, "c": 8.0}, "isotopically_pure_conductivity_W_per_m_K": 8.4, "conductivity_in_100_nm_grains_W_per_m_K": 6.5, "conductivity_by_axis_within_one_100_nm_grain_W_per_m_K": {"a": 6.7, "b": 6.7, "c": 6.2}, "frequency_below_which_heat_is_carried_in_100_nm_grains_cm-1": {"50%": 140, "90%": 350}, "percent_of_heat_by_the_lowest_three_branches_in_100_nm_grains": 43, "lattice_thermal_diffusivity_mm2_per_s": 2.9, "isochoric_heat_capacity_MJ_per_m3_K": 2.89, "heat_carriers": {"median_free_path_nm": 12, "median_speed_km_per_s": 3.8, "median_lifetime_ps": 4.2, "percent_of_heat_capacity_that_carries_half_the_heat": 1.7}, "frequency_below_which_heat_is_carried_cm-1": {"50%": 105, "90%": 315}, "percent_of_heat_by_frequency_cm-1": {"0 to 50": 9, "50 to 100": 38, "100 to 150": 16, "150 to 200": 12, "200 to 250": 9, "250 to 300": 5, "300 to 350": 4, "350 to 400": 4, "over 400": 3}, "percent_of_heat_by_branch": {"1": 16, "2": 18, "3": 22, "4": 1, "5": 2, "6": 1, "7 to 45": 40}, "modes_that_carry_the_most_heat": [{"branch": 3, "at": "q = (1/9, 0, 0)", "equivalent_wavevectors": 6, "frequency_cm-1": 62, "speed_km_per_s": 7.6, "lifetime_ps": 20, "percent_of_heat": 7.4}, {"branch": 2, "at": "q = (1/9, 0, 0)", "equivalent_wavevectors": 6, "frequency_cm-1": 36, "speed_km_per_s": 4.5, "lifetime_ps": 26, "percent_of_heat": 3.5}, {"branch": 3, "at": "q = (0, 0, 1/7)", "equivalent_wavevectors": 2, "frequency_cm-1": 58, "speed_km_per_s": 7.9, "lifetime_ps": 26, "percent_of_heat": 3.3}, {"branch": 3, "at": "q = (1/9, 0, 1/7)", "equivalent_wavevectors": 6, "frequency_cm-1": 83, "speed_km_per_s": 7.2, "lifetime_ps": 12, "percent_of_heat": 3.2}, {"branch": 1, "at": "q = (1/9, 0, 0)", "equivalent_wavevectors": 6, "frequency_cm-1": 34, "speed_km_per_s": 4.2, "lifetime_ps": 24, "percent_of_heat": 2.7}, {"branch": 3, "at": "q = (0, 1/9, 1/7)", "equivalent_wavevectors": 6, "frequency_cm-1": 78, "speed_km_per_s": 6.7, "lifetime_ps": 10, "percent_of_heat": 2.5}, {"branch": 2, "at": "q = (0, 1/9, 1/7)", "equivalent_wavevectors": 6, "frequency_cm-1": 51, "speed_km_per_s": 4.4, "lifetime_ps": 20, "percent_of_heat": 2.2}, {"branch": 1, "at": "q = (0, 1/9, 1/7)", "equivalent_wavevectors": 6, "frequency_cm-1": 51, "speed_km_per_s": 4.4, "lifetime_ps": 20, "percent_of_heat": 2.2}], "heat_capacity_weighted_anharmonic_linewidth_percent_of_frequency": 2.5, "cubic_forces_at_classical_thermal_displacements_percent_of_harmonic": 14, "four_phonon_percent_of_heat_carrying_phonons_scattering": 10, "tunnelling_percent_of_conductivity": 12}, "structure": {"cell": {"a": 5.425, "c": 6.646}, "sites": [["Sr", "1a", 0, 0, 0], ["Sr", "2d", "1/3", "2/3", 0.3303], ["Ti", "1b", 0, 0, 0.5], ["Ge", "2d", "1/3", "2/3", 0.8346], ["O", "3e", 0.5, 0, 0], ["O", "6i", 0.1695, 0.8305, 0.6703]], "relaxed_in": "r²SCAN", "starting_structure": "a calculated one from the Alexandria database"}, "ground_state": {"method": "r²SCAN", "program": "dft", "energy_above_hull_meV_per_atom": 31, "magnetic_order": "none"}, "notes_on_the_results": {"notes": ["The conductivity would be 11% higher without four-phonon scattering, and 1% lower in the relaxation-time approximation.", "Our own correction for the longest sound waves, which phono3py's mesh samples poorly, gives 11% of the conductivity.", "The grains' walls are taken to scatter every phonon. The conductivity in grains includes 1.0 W/(m K) of tunnelling, which was calculated again with the walls' scattering added to the modes' widths. The values by axis within one grain include tunnelling.", "Tunnelling isn't calculated again for the mean values without four-phonon scattering and with one isotope of each element, but is held at 1.0 W/(m K).", "By the fitted force constants, the lowest optical mode at Γ is 133 cm⁻¹, moving the atoms mostly along c, with 93% of its kinetic energy on Sr (63% on Sr1 and 30% on Sr2); and the lowest mode of the waves that double the cell, at A, is 75 cm⁻¹, moving the atoms mostly perpendicular to c, with 100% of its kinetic energy on O (57% on O2 and 43% on O1). A mode can be low because its atoms are heavy, so these shares needn't show which atom is held most loosely.", "A separate calculation of its harmonic spectrum, by frozen waves, found no imaginary mode at its own wavevectors."]}, "run_times": {"this_property": ["Drawing of randomly displaced supercells: 2 s on 4 vCPUs (AMD EPYC).", "r²SCAN single point, 38 runs: from 15 s (45 atoms, 2×2×2 k-mesh) to 32 s (45 atoms, 12 k-points) on 4 vCPUs (AMD EPYC), summing to 15 min.", "r²SCAN single point, 50 runs: from 5 s (60 atoms, 2×2×2 k-mesh) to 20 s (75 atoms, 2×2×2 k-mesh) on 16 vCPUs, summing to 9.0 min.", "r²SCAN DFPT permittivity and Born charges with their ground state (15 atoms, 72 k-points, further k-points of its own for the field's response): 16 s on 16 vCPUs (AMD EPYC).", "phono3py and FourPhonon, phonon Boltzmann transport with three-phonon scattering and randomly sampled four-phonon processes, after a fit of force constants to given forces (15 atoms, 567 three-phonon q-points): 4.5 min on 16 vCPUs (AMD EPYC).", "Together these used 4.7 vCPU-hours."]}}